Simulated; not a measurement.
{"material": "amorphous SiO₂/largely crystalline HfO₂ with an oxide layer of 50% B and 50% P", "family": "dipole layers between amorphous silica and largely crystalline hafnia", "design": {"dopant": "P", "codopant": "B", "share": 50}, "added_cations_1e14_per_cm2": {"B": 3.63, "P": 3.63}, "method": "Learned potentials made this structure. NEP89 quenched the two films, and PET-MAD relaxed them, and then, with every mass set to 25 u, melted the middle of the stack at 5000 K, held it at 3200 K for 4.5 ps, cooled it to 1400 K in 9 ps and then to 100 K, and relaxed it. r²SCAN at 500 eV (PAW, Γ point, dipole correction) then relaxed it for up to 12 steps, towards 0.12 eV/Å. Atoms tagged 0 stayed where the potentials put them, and those tagged 2 moved as one body. The undoped stacks' and crystalline oxides' values were calculated beforehand in the DFT code, with the same PAW files. A threshold shift is the vacuum step of a blank, which is the same stack with a layer of HfO₂, less this stack's. In trials with P alone, no chain of bonds joined the silica to the hafnia in 3 of 16 cells. The shift of such a cell is that of two separate faces with the oxide between them, and not of a bonded gate stack.", "check_against_measurements": "This method missed its check: for six elements, differences between mean shifts were 0.32 V off, where 0.25 was allowed and predicting no change gives 0.44. That supports a large change's direction, and not its size. The other quantities are unchecked. No measured shift was compared for B. No measured shift was compared for P.", "limits": "There is no silicon channel, gate metal or fixed charge, and the layer was put at the interface by hand. The potentials have no explicit long-range electrostatics. PET-MAD's energies favour large dipoles more than r²SCAN's do, so it probably exaggerates differences between layers. The slab's free faces can set its gap. The melt's height is fixed by an assumed volume for each oxide, which the added thickness mostly repeats.", "note": "This is one small glass. Its step scatters from glass to glass by 0.6 to 1.2 V, depending on the layer, so only the mean of many is a prediction. A state's shares are as the DFT code divides it among the atoms, and another division would give other shares.", "zero_of_the_shifts": "The blank only adds HfO₂ to HfO₂, which should shift nothing, yet its vacuum step lies 0.26 ± 0.05 V from that of the stack with no layer, for an unknown cause. So the zero of these shifts is unsure by about that much, and those from the blank were mostly more negative than the measured ones.", "threshold_shift_of_all_cells_V": {"mean": -0.343, "standard_error": 0.113, "cells": 126, "mean_from_the_stack_with_no_layer": -0.078}, "r2SCAN": {"vacuum_step_hafnia_less_silica_eV": -0.877, "slab_gap_eV": 3.998, "highest_filled_state_shares": {"O": 0.95, "Si": 0.0, "Hf": 0.05, "P": 0.0, "B": 0.0}, "lowest_empty_state_shares": {"O": 0.39, "Si": 0.0, "Hf": 0.6, "P": 0.0, "B": 0.0}, "threshold_shift_V": -0.964, "largest_force_left_eV_per_angstrom": 0.109, "dopants": {"B": {"effective_coordination_number": 2.99, "oxygen_bond_angstrom": 1.362, "share_of_its_oxygens_on_Si": 0.45, "share_of_its_oxygens_on_Hf": 0.45}, "P": {"effective_coordination_number": 3.67, "oxygen_bond_angstrom": 1.527, "share_of_its_oxygens_on_Si": 0.13, "share_of_its_oxygens_on_Hf": 0.73}}, "Si_O_Si_bridges": 43, "oxygens_on_one_Si": 10, "O_O_bonds": 0}, "structure_from_the_learned_potentials": {"cell_angstrom": [10.5, 10.5, 30.0], "elements": "O Si O Si O O Si Si O Si O Si O O O O Si O O O O Si Si O O O Si O O O O O Si O O O O Si O O O O Si O O Si Si Si O O O Si O O Si O O O O O O Si Si O O O O O Si Si Si Si O Hf O O Hf O O O Hf Hf O O O Hf O Hf O Hf O O Hf O O O O Hf O O O O O Hf Hf O O Hf Hf O O Hf Hf O Hf O O Hf O O O O O O O O Hf O Hf O Hf O O O O O O Hf O O O Hf Hf Hf O O P O O O O O O O P B O O P B O O O O B P O B", "tags": "001110000111110001010111100110010101011101101011111100110110000000000011112222222112121111212222121111112121222222222121111222211122121211112111111111111111111111111111", "positions_angstrom": [[10.264, 2.8, 5.628], [2.263, 7.018, 7.172], [3.408, 3.763, 14.622], [8.544, 7.432, 12.432], [3.743, 5.373, 12.589], [3.798, 2.827, 8.417], [10.419, 5.594, 7.668], [8.931, 3.667, 6.137], [3.517, 6.931, 6.169], [3.955, 5.247, 14.183], [7.398, 0.334, 10.518], [4.536, 2.581, 9.834], [8.666, 3.059, 10.026], [4.746, 1.054, 10.372], [2.628, 7.058, 8.753], [5.298, 7.05, 7.993], [6.586, 6.3, 8.585], [8.897, 6.831, 10.942], [7.691, 7.498, 8.65], [1.065, 8.233, 10.605], [1.378, 5.684, 6.989], [2.934, 10.405, 12.702], [6.655, 6.409, 14.614], [10.21, 0.263, 10.985], [2.169, 10.454, 11.249], [4.754, 1.205, 6.476], [3.985, 2.627, 6.813], [5.545, 8.936, 10.573], [3.155, 1.433, 13.222], [5.816, 10.239, 8.446], [1.142, 0.468, 6.258], [3.174, 6.48, 14.894], [9.658, 3.0, 8.698], [1.284, 2.296, 14.859], [2.437, 2.69, 6.264], [1.783, 3.614, 12.574], [10.167, 6.987, 8.444], [7.238, 3.884, 10.292], [6.071, 3.03, 9.63], [7.15, 6.973, 13.153], [7.506, 3.908, 5.35], [3.58, 7.743, 11.135], [5.901, 10.431, 10.031], [3.308, 9.922, 7.568], [10.27, 0.843, 16.148], [5.055, 7.336, 6.406], [0.954, 9.868, 10.317], [9.054, 7.541, 9.484], [6.812, 5.438, 9.99], [8.493, 9.053, 12.218], [9.173, 9.121, 9.651], [2.746, 4.544, 11.639], [1.452, 8.335, 6.664], [1.031, 9.946, 8.665], [2.292, 7.19, 10.327], [3.668, 3.501, 10.814], [5.306, 8.948, 6.182], [1.939, 5.665, 10.797], [5.54, 5.248, 14.413], [5.923, 6.235, 5.54], [10.247, 4.506, 8.85], [1.723, 9.815, 7.243], [6.281, 4.722, 6.112], [6.855, 5.044, 7.601], [4.933, 3.802, 6.184], [8.547, 2.899, 7.52], [9.44, 5.187, 6.447], [0.447, 2.175, 8.113], [0.943, 2.064, 6.543], [4.836, 10.209, 7.141], [2.437, 2.756, 13.798], [8.745, 10.024, 10.94], [7.383, 1.746, 16.026], [2.362, 8.201, 15.344], [0.633, 6.473, 24.586], [0.628, 8.915, 24.648], [9.383, 2.527, 24.225], [2.379, 6.522, 22.627], [4.129, 6.472, 24.585], [2.38, 1.275, 22.643], [2.379, 7.768, 24.216], [2.772, 1.76, 20.508], [8.987, 8.436, 19.948], [9.379, 9.247, 22.834], [7.204, 3.752, 11.949], [5.882, 2.527, 24.225], [4.224, 0.358, 21.068], [5.806, 1.62, 20.568], [5.396, 9.369, 18.745], [0.697, 4.005, 19.164], [5.877, 6.526, 22.627], [1.848, 5.74, 18.26], [0.632, 5.11, 23.109], [2.38, 3.993, 22.828], [7.631, 8.915, 24.65], [0.63, 3.672, 24.644], [7.483, 0.172, 20.828], [9.38, 7.771, 24.218], [5.171, 0.628, 16.537], [2.614, 3.449, 19.128], [7.863, 5.172, 20.776], [7.709, 2.754, 21.077], [4.374, 1.61, 18.943], [7.514, 9.579, 19.023], [4.13, 10.362, 23.126], [3.628, 8.614, 16.928], [9.383, 6.523, 22.631], [9.397, 6.528, 20.532], [7.631, 10.363, 23.128], [5.882, 3.998, 22.83], [7.632, 1.23, 24.602], [2.381, 2.525, 24.226], [0.63, 10.362, 23.126], [9.384, 3.993, 22.826], [7.634, 5.109, 23.107], [0.634, 1.228, 24.602], [4.128, 8.913, 24.646], [9.395, 1.564, 20.564], [4.132, 1.227, 24.601], [5.503, 3.06, 17.104], [4.326, 3.072, 20.909], [0.762, 2.422, 20.525], [6.927, 1.234, 18.325], [5.881, 9.251, 22.838], [7.634, 3.672, 24.64], [5.881, 1.279, 22.643], [5.88, 7.769, 24.216], [0.274, 10.446, 21.03], [5.448, 7.58, 17.455], [9.363, 0.295, 18.759], [4.13, 5.109, 23.109], [2.379, 9.248, 22.835], [7.326, 7.958, 17.953], [9.381, 1.274, 22.645], [0.872, 7.524, 19.919], [7.628, 6.475, 24.58], [2.147, 0.05, 19.157], [0.399, 9.513, 19.349], [9.014, 3.898, 16.404], [5.947, 7.518, 15.547], [4.13, 3.67, 24.642], [9.048, 2.153, 17.201], [3.796, 10.413, 17.921], [4.558, 3.931, 18.71], [6.37, 3.72, 19.541], [2.324, 9.544, 13.925], [0.852, 6.843, 18.475], [9.984, 6.046, 18.539], [9.204, 3.852, 13.48], [0.915, 8.11, 17.617], [2.314, 0.705, 16.527], [0.785, 2.648, 17.316], [4.339, 9.642, 12.408], [4.857, 5.814, 18.18], [8.248, 2.979, 12.818], [7.375, 3.922, 20.415], [7.844, 5.709, 15.435], [9.7, 6.874, 13.384], [6.176, 1.684, 16.957], [4.472, 8.744, 11.391], [0.339, 5.109, 20.848], [0.51, 7.825, 15.05], [8.097, 1.535, 12.899], [10.196, 5.674, 15.407], [10.275, 6.795, 14.614], [1.116, 1.584, 16.23], [9.32, 3.016, 19.033], [9.011, 5.06, 15.707]]}, "structure_after_r2SCAN": {"cell_angstrom": [10.5, 10.5, 30.0], "elements": "O Si O Si O O Si Si O Si O Si O O O O Si O O O O Si Si O O O Si O O O O O Si O O O O Si O O O O Si O O Si Si Si O O O Si O O Si O O O O O O Si Si O O O O O Si Si Si Si O Hf O O Hf O O O Hf Hf O O O Hf O Hf O Hf O O Hf O O O O Hf O O O O O Hf Hf O O Hf Hf O O Hf Hf O Hf O O Hf O O O O O O O O Hf O Hf O Hf O O O O O O Hf O O O Hf Hf Hf O O P O O O O O O O P B O O P B O O O O B P O B", "tags": "001110000111110001010111100110010101011101101011111100110110000000000011112222222112121111212222121111112121222222222121111222211122121211112111111111111111111111111111", "positions_angstrom": [[10.264, 2.8, 5.628], [2.263, 7.018, 7.172], [3.589, 3.881, 14.605], [8.646, 7.53, 12.408], [3.927, 5.484, 12.591], [3.798, 2.827, 8.417], [10.419, 5.594, 7.668], [8.931, 3.667, 6.137], [3.517, 6.931, 6.169], [4.135, 5.378, 14.191], [7.461, 0.423, 10.446], [4.596, 2.625, 9.806], [8.688, 3.07, 10.032], [4.798, 1.109, 10.376], [2.628, 7.058, 8.753], [5.298, 7.05, 7.993], [6.586, 6.3, 8.585], [8.932, 6.888, 10.928], [7.691, 7.498, 8.65], [1.121, 8.292, 10.623], [1.378, 5.684, 6.989], [2.986, 10.49, 12.724], [6.816, 6.57, 14.65], [10.254, 0.323, 10.919], [2.207, 10.529, 11.271], [4.754, 1.205, 6.476], [3.985, 2.627, 6.813], [5.655, 9.02, 10.634], [3.258, 1.519, 13.228], [5.816, 10.239, 8.446], [1.142, 0.468, 6.258], [3.362, 6.624, 14.896], [9.658, 3.0, 8.698], [1.4, 2.491, 14.829], [2.437, 2.69, 6.264], [1.954, 3.723, 12.568], [10.167, 6.987, 8.444], [7.248, 3.872, 10.269], [6.128, 3.032, 9.509], [7.284, 7.075, 13.166], [7.506, 3.908, 5.35], [3.66, 7.838, 11.072], [5.957, 10.493, 10.019], [3.308, 9.922, 7.568], [10.4, 1.022, 16.104], [5.055, 7.336, 6.406], [1.013, 9.921, 10.32], [9.061, 7.577, 9.465], [6.824, 5.435, 9.994], [8.556, 9.143, 12.173], [9.172, 9.158, 9.61], [2.92, 4.653, 11.649], [1.452, 8.335, 6.664], [1.031, 9.946, 8.665], [2.352, 7.258, 10.329], [3.834, 3.626, 10.795], [5.306, 8.948, 6.182], [2.052, 5.748, 10.846], [5.714, 5.39, 14.468], [5.923, 6.235, 5.54], [10.247, 4.506, 8.85], [1.723, 9.815, 7.243], [6.281, 4.722, 6.112], [6.855, 5.044, 7.601], [4.933, 3.802, 6.184], [8.547, 2.899, 7.52], [9.44, 5.187, 6.447], [0.447, 2.175, 8.113], [0.943, 2.064, 6.543], [4.836, 10.209, 7.141], [2.595, 2.878, 13.796], [8.789, 10.095, 10.887], [7.521, 2.007, 15.884], [2.496, 8.317, 15.397], [0.799, 6.83, 24.506], [0.794, 9.272, 24.567], [9.549, 2.884, 24.145], [2.545, 6.88, 22.547], [4.295, 6.829, 24.504], [2.546, 1.632, 22.563], [2.545, 8.126, 24.136], [2.929, 2.072, 20.42], [9.176, 8.76, 19.908], [9.546, 9.604, 22.754], [7.135, 3.66, 11.914], [6.048, 2.884, 24.145], [4.396, 0.697, 20.992], [5.975, 1.952, 20.499], [5.585, 9.676, 18.689], [0.853, 4.29, 19.071], [6.043, 6.884, 22.546], [2.024, 6.048, 18.183], [0.798, 5.467, 23.029], [2.546, 4.35, 22.748], [7.797, 9.272, 24.569], [0.797, 4.029, 24.564], [7.656, 0.502, 20.752], [9.546, 8.128, 24.138], [5.313, 0.907, 16.442], [2.762, 3.718, 19.011], [8.017, 5.494, 20.685], [7.881, 3.087, 21.017], [4.564, 1.896, 18.858], [7.686, 9.874, 18.972], [4.296, 10.719, 23.045], [3.819, 8.86, 16.905], [9.549, 6.88, 22.55], [9.555, 6.836, 20.45], [7.798, 10.72, 23.048], [6.048, 4.355, 22.75], [7.798, 1.587, 24.522], [2.547, 2.882, 24.145], [0.796, 10.719, 23.046], [9.55, 4.35, 22.746], [7.8, 5.466, 23.027], [0.8, 1.585, 24.522], [4.294, 9.27, 24.566], [9.559, 1.887, 20.498], [4.298, 1.584, 24.521], [5.669, 3.341, 17.007], [4.491, 3.412, 20.789], [0.923, 2.758, 20.465], [7.129, 1.522, 18.184], [6.048, 9.608, 22.758], [7.8, 4.029, 24.56], [6.047, 1.636, 22.563], [6.046, 8.126, 24.136], [0.46, 10.778, 20.952], [5.628, 7.847, 17.45], [9.534, 0.59, 18.694], [4.296, 5.466, 23.028], [2.545, 9.605, 22.754], [7.507, 8.22, 17.956], [9.547, 1.631, 22.564], [1.049, 7.834, 19.842], [7.795, 6.832, 24.5], [2.326, 0.363, 19.103], [0.578, 9.827, 19.289], [9.122, 4.084, 16.403], [6.114, 7.71, 15.547], [4.296, 4.027, 24.561], [9.159, 2.334, 17.166], [3.976, 10.69, 17.86], [4.721, 4.204, 18.634], [6.552, 4.012, 19.444], [2.38, 9.657, 13.967], [1.032, 7.151, 18.406], [10.156, 6.38, 18.439], [9.078, 3.924, 13.487], [1.145, 8.419, 17.539], [2.452, 0.922, 16.481], [0.907, 2.836, 17.28], [4.371, 9.698, 12.425], [5.023, 6.106, 18.18], [8.224, 2.97, 12.798], [7.544, 4.238, 20.328], [8.048, 5.969, 15.477], [9.878, 7.05, 13.3], [6.327, 1.967, 16.829], [4.543, 8.822, 11.397], [0.495, 5.429, 20.749], [0.684, 7.81, 15.07], [8.22, 1.516, 12.826], [10.366, 5.65, 15.191], [10.452, 6.84, 14.513], [1.236, 1.776, 16.196], [9.472, 3.3, 18.966], [9.164, 5.197, 15.644]]}, "run_times": ["melt and quench of 2 cells with the learned potential PET-MAD, 64 runs (168 atoms): 2,124 to 6,098 s each on 4 vCPUs (AMD EPYC, Intel Xeon).", "r²SCAN relaxation, 128 runs (168 atoms): 118 to 1,279 s each on 16 vCPUs (AMD EPYC, Intel Xeon).", "HSE06 single point, 4 runs (168 atoms): 417 to 1,063 s each on 16 vCPUs (AMD EPYC, Intel Xeon)."]}